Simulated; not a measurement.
{"formula": "Ca2Zn6Si3", "space_group": "P-62m", "property": "electric field gradients and quadrupole couplings", "method": {"name": "r²SCAN", "program": "dft", "known_error": "In our tests on 74 crystals, 83 quadrupole couplings of various elements lay typically 10% from the measured ones, and within 25% four times in five, though small ones can be far off."}, "notes": ["The gradients are for atoms at rest. Vzz is the tensor's principal value of largest size. A coupling is the size of eQVzz/h, for the isotope's tabulated quadrupole moment Q (Stone, IAEA, INDC(NDS)-0833, 2021). A site's number counts its element's sites in the structure's order."], "caution": "Some of these results are doubtful; see the notes after them.", "structure": {"cell": {"a": 7.458, "c": 4.103}, "sites": [["Ca", "2c", "1/3", "2/3", 0], ["Zn", "3f", 0.1919, 0, 0], ["Zn", "3g", 0.6963, 0, 0.5], ["Si", "3g", 0.3642, 0, 0.5]], "relaxed_in": "r²SCAN", "starting_structure": "a calculated one, made by putting other elements into a structure from the Materials Project or the Crystallography Open Database and relaxing it with the learned potential PET-OMat"}, "values": {"sites": {"Ca": {"Vzz_1e21_V_per_m2": -0.15, "asymmetry": 0.0, "isotope": "43Ca", "quadrupole_coupling_size_MHz": 0.15, "highest_NQR_line_MHz": 0.032}, "Zn1": {"Vzz_1e21_V_per_m2": 4.42, "asymmetry": 0.77, "Vzz_axis": "at right angles to c", "isotope": "67Zn", "quadrupole_coupling_size_MHz": 13.0, "highest_NQR_line_MHz": 3.58}, "Zn2": {"Vzz_1e21_V_per_m2": 4.67, "asymmetry": 0.45, "Vzz_axis": "along c", "isotope": "67Zn", "quadrupole_coupling_size_MHz": 13.8, "highest_NQR_line_MHz": 3.98}, "Si": {"Vzz_1e21_V_per_m2": -1.52, "asymmetry": 0.88}}}, "ground_state": {"method": "r²SCAN", "program": "dft", "energy_above_hull_meV_per_atom": 6, "magnetic_order": "none"}, "notes_on_the_results": {"notes": ["At Ca and Si, a coarser mesh of k-points may change the gradient by up to a quarter, or by 0.04 × 10²¹ V/m² where it is small.", "Where the asymmetry is near 1, Vzz's sign and axis say little."]}, "run_times": {"this_property": ["r²SCAN single point with electric field gradients (11 atoms, 1,296 k-points): 12 s on 16 vCPUs (AMD EPYC).", "r²SCAN single point with electric field gradients (11 atoms, 588 k-points): 27 s on 4 vCPUs (AMD EPYC).", "Together these used 5.0 vCPU-minutes."]}}